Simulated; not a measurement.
{"formula": "Nd3Ga3Ge2O10S3", "space_group": "P-62c", "property": "relaxed structure and ground state", "method": {"name": "r²SCAN+D3", "program": "our DFT code", "in_general": "The crystal is relaxed with density functional theory in our DFT code, a plane-wave PAW code, using r²SCAN+D3, with spin. That is r²SCAN, a meta-GGA functional, with the D3(BJ) correction for dispersion forces. DFT starts from a learned potential's guess (PET-MAD or PET-OMat) where that lies near the starting structure, and from the starting structure too where the guess goes far. A few collinear magnetic orders are tried wherever a moment survives, and the relaxation keeps the starting symmetry unless such an order lowers it. All this is at 0 K, for perfectly ordered crystals, without zero-point energy, spin–orbit coupling or a Hubbard U. D3 adds an attraction between pairs of atoms, whose strength goes by their elements and their numbers of neighbours. It is used with Becke–Johnson damping and without its three-body term. D4 has one, but its pair terms differ too, since they depend on charges and have other fitted numbers. In the binding between layers, chains or molecules, that difference outweighed the triples in about half of 38 crystals that we compared. For some elements the pairs' strength can change abruptly with the number of neighbours, which put steps of up to 75 meV per atom in the energies of their measured crystals as we scaled the cells. Such steps turned up with Cr, Mn, Fe, Co, Ni, Ge, Mo, Tc, Ru, Pd, In, Sn, W, Re, Tl and Pb, though seldom with some of them.", "caveats": ["Holding 4f in the core leaves false steps in formation energy. Beyond La's own error against measurement, our sesquioxides in plain r²SCAN are bound too weakly by 0.4 eV for each Pr, 0.25 for Nd and 0.1 for Sm, and too strongly by up to 0.1 for Tb to Er and 0.2 for Tm.", "The steps are smaller in alloys. The energy above competing phases mostly cancels these steps. A frozen 4f shell overstates the lanthanides' contraction. In our r²SCAN tests against measured cells, insulators' volumes were typically 2% too large with Pr or Nd and 1 to 2% too small with Dy to Tm, against 0.5% too large with Y, La or Lu.", "The starting structure is from Yan et al., Dalton Transactions, 2025, doi:10.1039/d5dt01100k, with one misprinted coordinate corrected.", "Our PAW files hold the 4f electrons of Nd in the core, as those of a trivalent ion, so its 4f moments and levels are left out unless a method treats that shell by name."]}, "notes": ["Nd is calculated as trivalent, with its 4f electrons held in the core, so their moment and levels are left out. Its PAW file is pslibrary's, regenerated by Quantum ESPRESSO 7.5's atomic code with an added f projector that was set by agreement with VASP.", "Holding 4f in the core leaves false steps in formation energy. Beyond La's own error against measurement, our sesquioxides in plain r²SCAN are bound too weakly by 0.4 eV for each Pr, 0.25 for Nd and 0.1 for Sm, and too strongly by up to 0.1 for Tb to Er and 0.2 for Tm. Gd's and Lu's, with 4f in the valence, are 0.15 and 0.2 too weak on that scale. The steps are smaller in alloys. The energy above competing phases mostly cancels these steps. A frozen 4f shell overstates the lanthanides' contraction. In our r²SCAN tests against measured cells, insulators' volumes were typically 2% too large with Pr or Nd and 1 to 2% too small with Dy to Tm, against 0.5% too large with Y, La or Lu.", "The dispersion term of r²SCAN+D3 can change abruptly with an atom's number of neighbours. As we scaled measured crystals' cells, this put steps of up to 5 meV per atom in the energies of some with Ge. We didn't check this crystal or its elements' references for such a step. One could make its cell and energy wrong."], "values": {"volume_Å3_per_atom": 15.18, "density_g_per_cm3": 5.43, "formation_energy_eV_per_atom": -2.387, "band_gap_eV": 3.8, "magnetic_order_without_4f_moments": "none"}, "structure": {"cell": {"a": 10.02, "c": 7.334}, "sites": [["Nd", "6h", 0.0314, 0.3853, 0.25], ["Ga", "6g", 0.8088, 0, 0], ["Ge", "4f", "1/3", "2/3", 0.0058], ["O", "2c", "1/3", "2/3", 0.25], ["O", "6g", 0.1778, 0, 0], ["O", "12i", 0.1591, 0.5025, 0.5377], ["S", "6h", 0.0196, 0.6899, 0.25]], "relaxed_in": "r²SCAN+D3", "starting_structure": "a measured one, from a paper's table", "before_relaxation": {"space_group": "P-62c", "cell": {"a": 10.068, "c": 7.38}, "sites": [["Nd", "6h", 0.0252, 0.3821, 0.25], ["Ga", "6g", 0.8088, 0, 0], ["Ge", "4f", "1/3", "2/3", 0.0101], ["O", "2c", "1/3", "2/3", 0.25], ["O", "6g", 0.1778, 0, 0], ["O", "12i", 0.1594, 0.5029, 0.5357], ["S", "6h", 0.0183, 0.6896, 0.25]]}}, "notes_on_the_results": {"notes": ["Relaxed Nd₃Ga₃Ge₂O₁₀S₃: space group P-62c, 42 atoms in the primitive cell, 15.18 Å³ per atom, 5.43 g/cm³", "Neighbours: Nd has 7 O at 2.33 to 2.93 Å and 2 S at 3.11 Å [1 more S at 3.86 Å]. Ga has 2 O at 1.85 Å (113° apart) and 2 S at 2.25 Å [GaO₂S₂ tetrahedron, angles 105 to 113°]. Ge has 4 O (3 at 1.73 and 1 at 1.79 Å) [GeO₄, with angles of 101 and 117°]. O1 has 2 Ge at 1.79 Å (180° apart) and 3 Nd at 2.93 Å. O2 has 2 Ga at 1.85 Å (127° apart) and 2 Nd at 2.67 Å. O3 has 1 Ge at 1.73 Å and 2 Nd at 2.33 and 2.44 Å. S has 2 Ga at 2.25 Å (109° apart) and 2 Nd at 3.11 Å. The shortest Ga–Ga distance is 3.32 Å, Nd–Ge 3.43 Å, Nd–Ga 3.58 Å, Ge–Ge 3.58 Å and Nd–Nd 3.71 Å.", "Formation energy: −2.387 eV per atom, from double hcp Nd (space group P6_3/mmc), α-Ga (space group Cmce), Ge (space group Fd-3m), O₂ molecules and orthorhombic S₈ (space group Fddd).", "Magnetism: no moments survive from a start with parallel spins. Nd's 4f moment is left out, since its 4f electrons are held in the core.", "Band gap (r²SCAN+D3): 3.80 eV. Whether it is direct is left open, since the calculated cell is nearly 2 copies of a smaller one, whose bands it folds together."]}, "run_times": {"this_calculation": ["The learned potential PET-OMat, first guess at the structure, which DFT may not use (42 atoms): 10 s on 4 vCPUs (Intel Xeon).", "Our DFT code, r²SCAN+D3 single point, 2 runs (42 atoms): 15 s (80 k-points) and 22 s (36 k-points, spin-polarised) on 16 vCPUs (AMD EPYC).", "Our DFT code, r²SCAN+D3 relaxation (42 atoms, 36 k-points, 7 steps): 24 s on 16 vCPUs (AMD EPYC).", "Our DFT code, r²SCAN+D3 single point with band energies, 2 runs (42 atoms, 3×3×3 k-mesh): 18 s (bands at 24 k-points) and 21 s (bands at 12 k-points) on 16 vCPUs (AMD EPYC).", "s-dftd3, D3 dispersion energies at several volumes (42 atoms): 1 s on 4 vCPUs (Intel Xeon).", "Together these used 27 vCPU-minutes."]}}